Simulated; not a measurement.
{"formula": "SrCuAs", "space_group": "P6_3/mmc", "property": "point defect", "of": {"defect": "O on As's site"}, "method": {"name": "HSE06 supercell at one k-point, with the atoms held where r²SCAN left them after a search in PBEsol, and corrected for its size", "program": "VASP 6.6.1, with our DFT code for the band gap and the permittivities, our DFT code for the step to the valence-band top, and pydefect 0.10.1 for the correction", "known_error": "Twenty donors' levels were 0.13 eV from measured ones on average, but the eight deeper than 0.1 eV were 0.3 off and the worst 1.2. Any check of this hybrid's levels against measurement, here or in the notes, used r²SCAN's step from the supercell's highest filled level to the valence-band top. None was repeated with the hybrid's own step, which is used here. That step is calculated in our DFT code, and is taken to be the same in VASP."}, "notes": ["Charges from +1 to −1 were calculated, in a supercell of 48 atoms whose images lie 11.2 Å apart. There, at one mean-value k-point, away from Γ, VASP relaxed 13 defect structures with PBEsol, and then, with r²SCAN, the best at each charge that the defect held. A relaxation stops, often at its first step in the second functional, once it is predicted to gain under 4 meV more in the first or 8 meV in the second, and that gain is counted. One that runs out of steps may have up to 50 meV left. The size correction (after Kumagai and Oba) uses a static permittivity of 16.5 to 19.2 by axis."], "caution": "Some of these results are doubtful; see the notes after them.", "structure": {"cell": {"a": 4.248, "c": 8.566}, "sites": [["Sr", "2a", 0, 0, 0], ["Cu", "2c", "1/3", "2/3", 0.25], ["As", "2d", "1/3", "2/3", 0.75]], "relaxed_in": "r²SCAN", "starting_structure": "a calculated one from the Materials Project"}, "values": {"host_band_gap_eV": 0.54, "stable_charges": [1, 0, -1], "transition_levels": [{"charges": "+1/0", "above_valence_band_eV": 0.01, "below_conduction_band_eV": 0.53}, {"charges": "0/-1", "above_valence_band_eV": 0.33, "below_conduction_band_eV": 0.21}]}, "ground_state": {"method": "r²SCAN", "program": "our DFT code", "energy_above_hull_meV_per_atom": 0, "magnetic_order": "none"}, "notes_on_the_results": {"notes": ["VASP then ran HSE06 on three of the defect's structures and on the perfect cell, with the atoms held. Those are the states that were stable in r²SCAN or might become so, and the hybrid hasn't tested any other charge. The valence-band top is the perfect cell's highest level, moved by HSE06's own step from its k-point to the true top, and the gap of 0.5 eV is HSE06's by our DFT code. The step from the perfect cell's highest filled level to the valence-band top is 0.55 eV, by two HSE06 runs in our DFT code on r²SCAN's structures: the perfect supercell at its one k-point, and the crystal's own cell on a k-mesh. Having only one k-point shifts that level, usually downwards through the exact exchange, and counting the step from it cancels that error.", "As the Fermi level rises through the gap, the defect's charge goes from +1 to 0, then −1. (+1/0) lies 0.01 eV above the valence-band top and 0.53 eV below the conduction-band bottom. (0/−1) lies 0.33 eV above the valence-band top and 0.21 eV below the conduction-band bottom.", "Counting from the valence-band top, the study from r²SCAN's energies, in the same gap, has (+1/0) at 0.04 eV; (0/−1) at 0.36 eV.", "At a charge of +1, it has 3 Sr at 2.38 Å, where As had 3 Cu at 2.45 Å and 6 Sr at 3.26 Å (of which 3 Sr are now 4.21 Å away and 3 Cu are now 3.06 to 3.13 Å away), and lies 1.2 Å off the site. At a charge of 0, with one unpaired electron and 59% of the atoms' spin on one O, three Sr and three Cu, it has 1 Cu at 2.14 Å and 3 Sr at 2.31 Å, where As had 3 Cu at 2.45 Å and 6 Sr at 3.26 Å (of which 3 Sr are now 4.78 to 4.82 Å away and 3 Cu are now 3.42 to 3.47 Å away), and lies 1.9 Å off the site. At a charge of −1, it has 1 Cu at 2.07 Å and 3 Sr at 2.30 Å, where As had 3 Cu at 2.45 Å and 6 Sr at 3.26 Å (of which 3 Sr are now 4.86 to 4.90 Å away and 3 Cu are now 3.39 to 3.46 Å away), and lies 2.1 Å off the site.", "Not every starting structure settled in the search for a distortion that traps an electron at a charge of +1, so a lower state at a charge of 0 may have been missed.", "At a charge of −1 it has moved so far that it is really an interstitial beside a vacancy. Only the nearest neighbours are listed, so longer bonds may be left out.", "The level (+1/0) lies so near the valence-band top that the charge +1 may not be stable.", "The remaining notes are on the crystal's structure and ground state.", "In r²SCAN, a gap as narrow as this crystal's is often half the real one, or less."]}, "run_times": {"this_property": ["Our DFT code, r²SCAN single point (6 atoms, 81 k-points): 6 s on 4 vCPUs (AMD EPYC).", "Our DFT code, HSE06 single point with band energies, 2 runs (6 atoms, 196 k-points): 44 s (bands at 3 k-points) and 57 s (bands at 1 k-point) on 16 vCPUs (AMD EPYC).", "Our DFT code, r²SCAN single point with band energies (6 atoms, 196 k-points, bands at 4 k-points): 8 s on 4 vCPUs (AMD EPYC).", "Our DFT code, r²SCAN DFPT Γ-point phonons, permittivity and Born charges with their ground state (6 atoms, 405 k-points, further k-points of its own for the field's response): 66 s on 16 vCPUs (AMD EPYC).", "pydefect, finite-size charge corrections, 13 runs: 2 to 4 s each on 4 vCPUs, summing to 30 s.", "Our DFT code, HSE06 single point of the perfect supercell for the step to the valence-band top (48 atoms, 1 k-point): 26 s on 16 vCPUs (Intel Xeon).", "Our DFT code, HSE06 single point with band edges for the step to the valence-band top (6 atoms, 147 k-points): 26 s on 16 vCPUs (Intel Xeon).", "Its runs, timed or not, include those on the perfect crystal, and the semilocal search for the defect's structures."]}}